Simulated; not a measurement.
{"formula": "PbCo2(HPO3)3", "space_group": "Cm", "property": "surface energy and band edges", "of": {"face": "(2 0 1)", "terminations": ["O, with H at 0.11 Å beneath it as cut", "Co, with O at 0.24 Å and H at 0.84 Å beneath it as cut"]}, "method": {"name": "r²SCAN+U (U = 2.3 eV on Co) on a slab", "program": "dft"}, "notes": ["The cut breaks 8.2 Co–O (2.07 to 2.17 Å) and 1.6 Pb–O (2.48 Å) bonds per nm², besides 3.3 Pb–O (2.86 Å) contacts, for the two new faces together.", "The slab's two sides differ, so its energy and stress are their means, and any pair of numbers is in the order of the terminations.", "With a U, the d or f electrons at a face may have several states, and no other was sought.", "The slab is bare and stoichiometric. A learned potential (PET-OMat) chose its cut.", "The values leave out spin–orbit coupling.", "The remaining notes are on the crystal's structure and ground state.", "In our tests on oxides, the gap in r²SCAN with a U missed measured ones by 0.5 eV on average, and was about as often too wide as too narrow.", "r²SCAN+U can choose the wrong magnetic order, or give one to a crystal that really has none.", "With a U, an order of the d orbitals can distort a crystal far more than it really does."], "caution": "Some of these results are doubtful; see the notes after them.", "structure": {"cell": {"a": 9.234, "b": 5.329, "c": 9.027, "beta": 110.12}, "sites": [["Pb", "2a", 0, 0, 0], ["Co", "2a", 0.1275, 0, 0.3847], ["Co", "2a", 0.2406, 0, 0.7239], ["H", "2a", 0.4787, 0, 0.436], ["H", "2a", 0.5508, 0, 0.6505], ["H", "2a", 0.7778, 0, 0.3373], ["P", "2a", 0.4241, 0, 0.2713], ["P", "2a", 0.6064, 0, 0.8148], ["P", "2a", 0.8325, 0, 0.5021], ["O", "2a", 0.0087, 0, 0.5531], ["O", "2a", 0.2484, 0, 0.2227], ["O", "2a", 0.4686, 0, 0.8719], ["O", "4b", 0.205, 0.2645, 0.8712], ["O", "4b", 0.2681, 0.2604, 0.5511], ["O", "4b", 0.4892, 0.2399, 0.2245]], "relaxed_in": "r²SCAN+U (U = 2.3 eV on Co)", "starting_structure": "a measured one from the Crystallography Open Database", "slab": {"atoms": 108, "thickness_A": 20.5, "surface_cell": {"a": 5.33, "b": 11.77, "gamma": 103.1}}}, "values": {"mean_surface_energy_J_per_m2": null, "ionisation_energy_eV": null, "electron_affinity_eV": null}, "ground_state": {"method": "r²SCAN+U", "program": "dft", "energy_above_hull_meV_per_atom": 14, "magnetic_order": "antiferromagnetic"}, "notes_on_the_results": {"notes": ["As cut, the slab has an electric field inside, from a polar cut or from charge that passes between its sides, and it wasn't relaxed. Another termination of this face needn't have one. Such a field tilts a slab's levels, and makes its energy depend on its thickness. So its figures are unreliable, and none is given as a value.", "The remaining notes are on the crystal's structure and ground state.", "The crystal's structure is within 0.1 Å of space group R3m.", "The crystal's relaxation began in space group R3m with 18 atoms in the primitive cell, and didn't keep that symmetry.", "The lowest calculated mixture of competing phases rests on the fitted energy of Co, with which that metal's compounds are usually off by 0.1 eV for each of its atoms, and seldom by over 0.3. Alloys and other metal-rich compounds of Co are left out in r²SCAN+U, and one of them might lower the mixture."], "on_the_method": {"known_error": "None applies, since it gives no value."}}, "run_times": {"this_property": ["The learned potential PET-OMat, first guess at the structure, which DFT may not use (36 atoms): 18 s on 4 vCPUs (AMD EPYC).", "The learned potential PET-OMat, screening and relaxations of candidate slabs, 10 runs: from 8 s (at most 96 atoms) to 19 min (at most 200 atoms, 9 faces) on 16 vCPUs, summing to 49 min.", "r²SCAN+U single point, 25 runs (spin-polarised): from 22 s (36 atoms, 60 k-points) to 22 min (108 atoms, 55 k-points, cell with vacuum) on 16 vCPUs (AMD EPYC), summing to 2.6 h.", "r²SCAN+U single point, 2 runs (180 atoms, 33 k-points, spin-polarised, cell with vacuum): 27 min each on 32 vCPUs (AMD EPYC).", "r²SCAN+U relaxation in a fixed cell, 5 runs (spin-polarised): from 61 s (36 atoms, 28 k-points, 7 steps) to 21 min (144 atoms, 2 k-points, cell with vacuum, 27 steps) on 16 vCPUs (AMD EPYC), summing to 55 min.", "r²SCAN+U single point with band energies, 2 runs (spin-polarised): 12 s (36 atoms, 16 k-points, bands at 1 k-point) and 10 min (180 atoms, 4 k-points, bands at 14 k-points, cell with vacuum) on 16 vCPUs (AMD EPYC).", "r²SCAN+U single point with band energies (36 atoms, 12 k-points, bands at 1 k-point, spin-polarised): 21 s on 4 vCPUs (AMD EPYC).", "HSE06 single point with band energies (36 atoms, 12 k-points, bands at 1 k-point, spin-polarised): 78 s on 16 vCPUs (AMD EPYC).", "HSE06 single point, with its SCF unconverged (108 atoms, 3 k-points, spin-polarised, cell with vacuum): 20 min on 32 vCPUs (AMD EPYC).", "HSE06 single point (108 atoms, 3 k-points, spin-polarised, cell with vacuum): 3.1 h on 32 vCPUs (AMD EPYC).", "Together these used 212 vCPU-hours.", "These runs were for 8 cuts of its faces together."]}}